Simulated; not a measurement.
{"formula": "Mg9Si5", "space_group": "R-3c", "property": "spin–orbit splittings at the band edges", "method": {"name": "r²SCAN with spin–orbit coupling", "program": "dft", "known_error": "In our tests on 11 semiconductors with no atom heavier than tellurium, r²SCAN's split-off energies were typically 5% under the measured ones (in Carrier and Wei, arXiv:cond-mat/0403409), while its gaps are usually too narrow, and its spin splittings have had only one test against measurement (Sakano et al., arXiv:1205.3005)."}, "notes": ["The bands, and so the gap, were made self-consistent with spin–orbit coupling, with no atom moved.", "The crystal has an inversion, which with time reversal keeps every level twofold, so no band's spins are split.", "Coordinates of k are in the reciprocal axes of the conventional cell."], "caution": "The crystal's structure or ground state is in some doubt; see the notes after the results.", "structure": {"cell": {"a": 7.145, "c": 36.823}, "sites": [["Mg", "18e", 0.3991, 0, 0.25], ["Mg", "36f", 0.0115, 0.2611, 0.6944], ["Si", "6a", 0, 0, 0.25], ["Si", "12c", 0, 0, 0.0333], ["Si", "12c", 0, 0, 0.1368]], "relaxed_in": "r²SCAN", "starting_structure": "a calculated one from the Open Quantum Materials Database"}, "values": {"r²SCAN_gap_without_the_coupling_eV": 0.35, "r²SCAN_gap_with_the_coupling_eV": 0.35, "valence_top_at": "near k = (0, 0, 1)", "conduction_bottom_at": "near k = (0, 0.42, 1.08)", "valence_spin_splitting_meV": 0, "valence_spin_splitting_coefficient_α_eV_Å": 0, "conduction_spin_splitting_meV": 0, "conduction_spin_splitting_coefficient_α_eV_Å": 0}, "ground_state": {"method": "r²SCAN", "program": "dft", "energy_above_hull_meV_per_atom": 68, "magnetic_order": "none"}, "notes_on_the_results": {"notes": ["Without the coupling, neither edge is a threefold level that lies clear of the other bands, so no split-off energy is given.", "The remaining notes are on the crystal's structure and ground state.", "In r²SCAN, a gap as narrow as this crystal's is often half the real one, or less."]}, "run_times": {"this_property": ["r²SCAN+SOC single point with band energies (28 atoms, 32 k-points, with a search for the band edges over many further k-points): 23 s on 16 vCPUs (AMD EPYC)."]}}